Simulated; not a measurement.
{"formula": "MgIn12Ga7", "space_group": "R-3", "property": "relaxed structure and formation energy", "method": {"name": "r²SCAN", "program": "dft", "known_error": "On alloys and other crystals with few anions or none in our tests, it missed measured formation enthalpies by 0.05 eV per atom and volumes by 1.5% on average. Its competing phases and elements may have used any of our builds. Put on one zero, their energies agreed within 0.13 meV per atom in nine of ten, but about one magnetic run in fifty ended in another state."}, "notes": ["The hull is built from a list of measured and predicted phases of these elements, in the same method. Most of those were relaxed by a learned potential and then loosely by DFT, which in a few left the potential's cell as it was.", "The states at the Fermi level are averaged over about 0.1 eV.", "A label such as In1 counts that element's sites, in the structure's order.", "The formation energy is relative to hcp Mg, tetragonal In and α-Ga.", "Our list of phases has no other structure of this formula, so none was compared."], "caution": "Some of these results are doubtful; see the notes after them.", "structure": {"cell": {"a": 15.227, "c": 7.019}, "sites": [["Mg", "3a", 0, 0, 0], ["In", "18f", 0.0741, 0.2292, 0.8828], ["In", "18f", 0.04, 0.6151, 0.1205], ["Ga", "3b", 0, 0, 0.5], ["Ga", "18f", 0.0482, 0.1641, 0.2869]], "relaxed_in": "r²SCAN", "before_relaxation": {"source": "a calculated one from the Alexandria database", "space_group": "R-3", "cell": {"a": 13.995, "c": 8.64}, "sites": [["Mg", "3a", 0, 0, 0], ["In", "18f", 0.0365, 0.2446, 0.906], ["In", "18f", 0.0655, 0.5998, 0.1275], ["Ga", "3b", 0, 0, 0.5], ["Ga", "18f", 0.0085, 0.1371, 0.254]]}}, "values": {"formation_energy_eV_per_atom": 0.024, "energy_above_hull_meV_per_atom": 60, "cohesive_energy_eV_per_atom": 2.49, "band_gap_eV": 0.0, "states_at_fermi_level_per_eV_per_atom": 0.4, "unenhanced_sommerfeld_coefficient_mJ_per_K2_per_mol_of_atoms": 0.94, "density_g_per_cm3": 6.68, "volume_Å3_per_atom": 23.49, "magnetic_order": "none", "dimensions_of_bonding": 3, "is_polar": false, "nearest_neighbours_Å": {"Ga–Ga": 2.68, "In–Ga": 2.85, "Mg–Ga": 3.0}, "neighbours": {"Mg": "6 Ga at 3.00 Å and 6 In at 3.19 Å", "In1": "3 Ga (1 at 2.94, 1 at 2.97 and 1 at 3.07 Å), 6 In (3 at 3.09 to 3.11 and 3 at 3.50 to 3.57 Å) and 1 Mg at 3.19 Å", "In2": "3 Ga (1 at 2.85, 1 at 2.96 and 1 at 2.97 Å) and 6 In at 3.11 to 3.57 Å", "Ga1": "6 Ga at 2.68 Å [octahedron]", "Ga2": "1 Ga at 2.68 Å, 6 In at 2.85 to 3.07 Å and 1 Mg at 3.00 Å"}, "lowest_mixture_of_other_formulas": [{"formula": "In", "space_group": "Cmce", "share_of_atoms": 0.6, "formation_energy_eV_per_atom": -0.019, "lies_below_the_elements_reference": true, "structure_is_by_analogy": true}, {"formula": "Ga", "share_of_atoms": 0.225}, {"formula": "Mg2Ga5", "space_group": "I4/mmm", "share_of_atoms": 0.175, "formation_energy_eV_per_atom": -0.137, "structure_is_from": "the Materials Project"}], "energy_above_that_mixture_meV_per_atom": 60}, "notes_on_the_results": {"notes": ["DFT reaches this structure both by itself and after a learned potential has taken the relaxation's first steps. No distortion of lower symmetry was looked for, except any that an order of spins or orbitals brings, so the crystal may be unstable against one.", "The crystal's relaxation moved far from the starting structure.", "No moments survive from a start with parallel spins."]}, "run_times": {"relaxation_and_ground_state": ["The learned potential PET-MAD, first guess at the structure, which DFT may not use (20 atoms): 14 s on 4 vCPUs (Intel Xeon).", "r²SCAN single point, 2 runs (20 atoms, 3×3×3 k-mesh, spin-polarised): 38 s each on 4 vCPUs (Intel Xeon).", "r²SCAN single point, 3 runs (20 atoms): from 5 s (80 k-points, light settings) to 23 s (250 k-points) on 16 vCPUs (Intel Xeon), summing to 44 s.", "r²SCAN relaxation, 6 runs (20 atoms): from 20 s (112 k-points, 4 steps) to 46 s (5×5×5 k-mesh, 12 steps) on 16 vCPUs (Intel Xeon), summing to 3.2 min.", "r²SCAN single point with band energies (20 atoms, 112 k-points, bands at 106 k-points): 35 s on 16 vCPUs (Intel Xeon).", "Together these used 79 vCPU-minutes."]}}